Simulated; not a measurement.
{"formula": "ZrCoNiSn", "space_group": "F-43m", "property": "relaxed structure and formation energy", "method": {"name": "r²SCAN", "program": "dft", "known_error": "On magnetic metals in our tests, it missed measured formation enthalpies by 0.08 eV per atom and volumes by 2% on average. Its competing phases and elements may have used any of our builds. Put on one zero, their energies agreed within 0.13 meV per atom in nine of ten, but about one magnetic run in fifty ended in another state."}, "notes": ["A learned potential took the relaxation's first steps, and DFT finished it. No distortion of lower symmetry was looked for, except any that an order of spins or orbitals brings, so the crystal may be unstable against one.", "The values with spin–orbit coupling rest on a further run, with no atom moved and the spins started along c. All the others leave it out.", "The hull is built from a list of measured and predicted phases of these elements, in the same method. Most of those were relaxed by a learned potential and then loosely by DFT, which in a few left the potential's cell as it was.", "In our tests the cohesive energies of 22 transition metals missed by 0.4 eV per atom on average, and a compound carries its elements' errors in proportion.", "The states at the Fermi level are averaged over about 0.1 eV.", "Our list of phases has no other structure of this formula, so none was compared.", "r²SCAN puts the magnetic metals Cr, Fe and Co too low in energy beside many of their compounds, so one that has been made can seem unstable, most of all where that element is among its competing phases. In our tests, the formation energies of CoSb, Co₂P, Zr₂Co, HfCo₂, FeGe, FeSi and Cr₃Si lay about 0.1 to 0.2 eV per atom above measured ones, but those of Pt's alloys with Cr or Fe (CrPt₃, FePt, FePt₃ and Fe₃Pt) lay about as far below. r²SCAN puts grey tin, the reference for Sn, about 0.1 eV per atom too far below white tin, the metal (against the real difference in Mehl et al., arXiv:2010.07168). So a metal's formation energy can be about 0.1 eV too high for each Sn atom, as our fit to measured intermetallics also finds, with a wide scatter. That changes its energy above the hull only where elemental Sn is a competing phase.", "r²SCAN can give a metal moments that are too large, or that the real one lacks, and can choose the wrong order."], "caution": "Some of these results are doubtful; see the notes after them.", "structure": {"cell": {"a": 6.287}, "sites": [["Zr", "4a", 0, 0, 0], ["Co", "4c", 0.25, 0.25, 0.25], ["Ni", "4d", 0.75, 0.75, 0.75], ["Sn", "4b", 0.5, 0.5, 0.5]], "relaxed_in": "r²SCAN", "before_relaxation": {"source": "a calculated one from the Open Quantum Materials Database", "space_group": "F-43m", "cell": {"a": 6.284}, "sites": [["Zr", "4a", 0, 0, 0], ["Co", "4c", 0.25, 0.25, 0.25], ["Ni", "4d", 0.75, 0.75, 0.75], ["Sn", "4b", 0.5, 0.5, 0.5]]}}, "values": {"formation_energy_eV_per_atom": -0.4, "energy_above_hull_meV_per_atom": 165, "cohesive_energy_eV_per_atom": 4.98, "band_gap_eV": 0.0, "states_at_fermi_level_per_eV_per_atom": 0.41, "unenhanced_sommerfeld_coefficient_mJ_per_K2_per_mol_of_atoms": 0.97, "density_g_per_cm3": 8.75, "volume_Å3_per_atom": 15.53, "magnetic_order": "antiferromagnetic", "kind_of_order_is_decided_in_this_method": true, "net_moment_μB_per_formula_unit": 0.0, "formation_energy_with_spin_orbit_eV_per_atom": -0.4, "band_gap_with_spin_orbit_eV": 0.0, "states_at_fermi_level_with_spin_orbit_per_eV_per_atom": 0.41, "dimensions_of_bonding": 3, "is_polar": false, "nearest_neighbours_Å": {"Co–Sn": 2.72, "Zr–Co": 2.72, "Zr–Ni": 2.72}, "neighbours": {"Zr": "4 Co at 2.72 Å, 4 Ni at 2.72 Å and 6 Sn at 3.14 Å", "Co": "4 Zr at 2.72 Å, 4 Sn at 2.72 Å and 6 Ni at 3.14 Å", "Ni": "4 Zr at 2.72 Å, 4 Sn at 2.72 Å and 6 Co at 3.14 Å", "Sn": "4 Co at 2.72 Å, 4 Ni at 2.72 Å and 6 Zr at 3.14 Å"}, "lowest_mixture_of_other_formulas": [{"formula": "ZrNiSn", "space_group": "F-43m", "share_of_atoms": 0.75, "formation_energy_eV_per_atom": -0.754, "structure_is_from": "the Materials Project"}, {"formula": "Co", "share_of_atoms": 0.25}], "energy_above_that_mixture_meV_per_atom": 165}, "notes_on_the_results": {"notes": ["The formation energy is relative to ω-Zr (lower in r²SCAN than its usual form), ferromagnetic fcc Co (lower in r²SCAN than its usual form), ferromagnetic fcc Ni and grey Sn.", "In its magnetic order, a distortion strains the crystal by up to 0.3% and shifts atoms by up to 0.02 Å, which is averaged out in the structure that is given."]}, "run_times": {"relaxation_and_ground_state": ["The learned potential PET-OMat, first guess at the structure, which DFT may not use (4 atoms): 9 s on 4 vCPUs (Intel Xeon).", "r²SCAN single point, 8 runs: from 3 s (4 atoms, 8×8×8 k-mesh, light settings) to 36 s (16 atoms, 128 k-points, spin-polarised, light settings) on 4 vCPUs, summing to 94 s.", "r²SCAN single point (8 atoms, 864 k-points, spin-polarised): 14 s on 16 vCPUs (Intel Xeon).", "r²SCAN relaxation (4 atoms, 9×9×9 k-mesh, spin-polarised, 5 steps): 15 s on 4 vCPUs (Intel Xeon).", "r²SCAN relaxation, 2 runs (spin-polarised): 10 s (4 atoms, 15×15×15 k-mesh, 3 steps) and 17 s (8 atoms, 338 k-points, 5 steps) on 16 vCPUs.", "r²SCAN single point with band energies (8 atoms, 864 k-points, bands at 180 k-points, spin-polarised): 31 s on 16 vCPUs (Intel Xeon).", "r²SCAN single point with density of states (8 atoms, 196 k-points, 1,568-point k-mesh for the density of states, spin-polarised): 18 s on 16 vCPUs (Intel Xeon).", "r²SCAN+SOC single point with density of states (8 atoms, 196 k-points, 1,568-point k-mesh for the density of states): 80 s on 16 vCPUs (Intel Xeon).", "Together these used 53 vCPU-minutes."]}}